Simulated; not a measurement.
{"formula": "Na2IrO3", "space_group": "C2/m", "property": "the optical frequencies, with the atoms that move in each", "method": {"name": "lattice dynamics at Γ, starting from the crystal as relaxed in B3LYP", "program": "our DFT code", "run_in": "B3LYP", "as_run": ["Our DFT code calculated the vibrations at Γ by perturbation theory in B3LYP, for the relaxed crystal, in its magnetic order and averaged over that order's domains. The force constants come from a coarser k-mesh than usual, on which soft polar vibrations come out too soft."], "in_general": "The harmonic frequencies at the zone centre of the primitive cell are calculated in the ground state's own method and magnetic order, for a metal or an insulator. They leave out the longitudinal shift, anharmonicity and the rest of the zone, so they can't show that a crystal is stable. Against 15 or more crystals' measurements, r²SCAN's and HSE06's highest frequency was typically 2 or 3% off, more if soft. Our DFT code gives the force constants, or VASP the forces on displaced atoms, from which our own scripts take them. The scripts impose the crystal's symmetry and the acoustic sum rule, and find the modes."}, "notes": ["Our DFT code calculated the vibrations at Γ by perturbation theory in B3LYP, for the relaxed crystal, in its magnetic order and averaged over that order's domains. The force constants come from a coarser k-mesh than usual, on which soft polar vibrations come out too soft."], "values": {"lowest_optical_vibration_at_Γ_in_cm⁻¹": 113, "highest_vibration_at_Γ_without_the_longitudinal_shift_in_cm⁻¹": 571}, "structure": {"cell": {"a": 5.51, "b": 9.496, "c": 5.628, "beta": 109.44}, "sites": [["Na", "2a", 0, 0, 0], ["Na", "2d", 0, 0.5, 0.5], ["Na", "4g", 0, 0.3403, 0], ["Ir", "4h", 0, 0.1677, 0.5], ["O", "4i", 0.2034, 0, 0.7063], ["O", "8j", 0.248, 0.1848, 0.2957]], "relaxed_in": "B3LYP", "starting_structure": "a calculated one from the Materials Project"}, "notes_on_the_results": {"notes": ["Optical vibrations at Γ in cm⁻¹, each with the element that has the largest share of its kinetic energy: 113 (88% Na), 141 (88% Na), 149 (82% Na), 156 (50% Na), 177 (51% Na), 198 (92% Na), 209 (88% Na), 214 (61% Na), 219 (72% Ir), 234 (74% Na), 243 (66% Ir), 244 (72% Na), 257 (96% Na), 267 (87% Na), 273 (90% Na), 355 (90% O), 363 (77% O), 364 (98% O), 397 (98% O), 401 (82% O), 405 (75% O), 428 (89% O), 435 (95% O), 445 (89% O), 473 (97% O), 476 (97% O), 492 (83% O), 501 (100% O), 503 (99% O), 504 (97% O), 511 (93% O), 548 (100% O), 571 (100% O).", "Each element's frequency in cm⁻¹, if one of its atoms moved in every primitive cell, all in step, with the other atoms held, as a root mean square over sites and directions: Na 225, Ir 215 and O 446. The root mean square of all the frequencies at Γ, with the three acoustic ones as zero, is 352 cm⁻¹."]}, "run_times": {"this_calculation": ["Our DFT code, B3LYP DFPT Γ-point phonons with their ground state (24 atoms, 18 k-points, spin-polarised): 2.1 h on 32 vCPUs (AMD EPYC)."]}}